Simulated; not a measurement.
{"formula": "CsFe(SeO4)2", "space_group": "P-3m1", "property": "relaxed structure and formation energy", "method": {"name": "r²SCAN+U (U = 2.5 eV on Fe)", "program": "dft", "known_error": "On oxides and halides with a U in our tests, it missed measured formation enthalpies by 0.03 eV per atom and volumes by 1% on average. Its competing phases and elements may have used one too. Put on one zero, their energies agreed within 0.13 meV per atom in nine of ten, but about one magnetic run in fifty ended in another state."}, "notes": ["A learned potential took the relaxation's first steps, and DFT finished it. No distortion of lower symmetry was looked for, except any that an order of spins or orbitals brings, so the crystal may be unstable against one.", "The hull is built from a list of measured and predicted phases of these elements, in the same method. Most of those were relaxed by a learned potential and then loosely by DFT, which in a few left the potential's cell as it was.", "The energies of the metals with a U, and of O₂, F₂ and Cl₂, each have a shift that is fitted to measured formation enthalpies.", "A label such as O1 counts that element's sites, in the structure's order.", "The formation energy is relative to bcc Cs, Fe's fitted energy, trigonal Se and O₂'s fitted energy.", "Its gap is called direct or indirect in the zone of the magnetic cell, which is twice as large as the crystal's primitive cell and folds its bands.", "In our tests on oxides, the gap in r²SCAN with a U missed measured ones by 0.5 eV on average, and was about as often too wide as too narrow.", "r²SCAN+U can choose the wrong magnetic order, or give one to a crystal that really has none."], "caution": "Some of these results are doubtful; see the notes after them.", "values": {"formation_energy_eV_per_atom": -1.203, "energy_above_hull_meV_per_atom": 46, "band_gap_eV": 2.47, "gap_is_direct": true, "least_direct_gap_eV": 2.47, "density_g_per_cm3": 3.63, "volume_Å3_per_atom": 18.08, "magnetic_order": "antiferromagnetic", "kind_of_order_is_decided_in_this_method": true, "net_moment_μB_per_formula_unit": 0.0, "dimensions_of_bonding": 3, "is_polar": false, "nearest_neighbours_Å": {"Se–O": 1.61, "Fe–O": 1.99, "Cs–O": 3.25}, "neighbours": {"Cs": "12 O (6 at 3.25 and 6 at 3.43 Å)", "Fe": "6 O at 1.99 Å [FeO₆ octahedron, angles 86 to 94°]", "Se": "4 O (1 at 1.61 and 3 at 1.64 Å) [SeO₄ tetrahedron]", "O1": "1 Se at 1.61 Å and 3 Cs at 3.25 Å", "O2": "1 Se at 1.64 Å, 1 Fe at 1.99 Å (Se–O–Fe 161°) and 1 Cs at 3.43 Å"}, "lowest_mixture_of_other_formulas": [{"formula": "CsFe(SeO3)(SeO4)", "space_group": "R32", "share_of_atoms": 0.917, "formation_energy_eV_per_atom": -1.32, "structure_is_by_analogy": true}, {"formula": "O2", "share_of_atoms": 0.083}], "energy_above_that_mixture_meV_per_atom": 6}, "structure": {"cell": {"a": 5.412, "c": 8.556}, "sites": [["Cs", "1a", 0, 0, 0], ["Fe", "1b", 0, 0, 0.5], ["Se", "2d", "1/3", "2/3", 0.295], ["O", "2d", "1/3", "2/3", 0.1063], ["O", "6i", 0.1672, 0.8328, 0.3569]], "relaxed_in": "r²SCAN+U (U = 2.5 eV on Fe)", "before_relaxation": {"source": "a calculated one from the Materials Cloud three-dimensional crystals database, as copied in the data set Massive Atomic Diversity", "space_group": "P-3m1", "cell": {"a": 5.422, "c": 8.483}, "sites": [["Cs", "1a", 0, 0, 0], ["Fe", "1b", 0, 0, 0.5], ["Se", "2d", "1/3", "2/3", 0.2933], ["O", "2d", "1/3", "2/3", 0.1012], ["O", "6i", 0.1654, 0.8346, 0.3559]]}}, "notes_on_the_results": {"notes": ["Through its 6 O, Fe shares corners with 6 Se. Through its 4 O, Se shares corners with 3 Fe. That count leaves out Cs.", "The crystal lies 46 meV per atom above another structure of this formula, one from Alexandria in space group R-3. That structure has a formation energy of −1.249 eV per atom and 16.6 Å³ per atom, and is listed with 12 atoms in its primitive cell. On its own mesh of k-points, that structure's gap is 2.8 eV in r²SCAN+U (a full calculation may find another magnetic order, and a gap that differs by about 1 eV).", "A non-collinear magnetic order, of which none was calculated, is likely to be lower.", "Occupations of the d shells' natural orbitals, out of 1 for each spin, with U = 2.5 eV on Fe: Fe, majority 0.99 × 3, 0.98 × 2 and minority 0.20 × 2, 0.10 × 3."]}, "run_times": {"relaxation_and_ground_state": ["r²SCAN+U single point, 6 runs (spin-polarised): from 8 s (12 atoms, 75 k-points, light settings) to 16 s (12 atoms, 240 k-points) on 4 vCPUs (AMD EPYC), summing to 63 s.", "r²SCAN+U single point, 3 runs (24 atoms, spin-polarised): from 9 s (36 k-points, light settings) to 24 s (120 k-points) on 16 vCPUs (AMD EPYC), summing to 42 s.", "r²SCAN+U relaxation (12 atoms, 75 k-points, spin-polarised, 8 steps): 12 s on 16 vCPUs (AMD EPYC).", "r²SCAN+U single point (12 atoms, 75 k-points, light settings): 7 s on 4 vCPUs (AMD EPYC).", "r²SCAN+U single point with band energies, 2 runs (24 atoms, 120 k-points, spin-polarised): 29 s (bands at 12 k-points) and 54 s (bands at 47 k-points) on 16 vCPUs (AMD EPYC).", "Together these used 41 vCPU-minutes."]}}